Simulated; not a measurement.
{"formula": "MgH2", "space_group": "Pbcn", "property": "orbital make-up of the electronic states", "method": {"name": "r²SCAN, with Löwdin's projections of the states", "program": "our DFT code", "known_error": "In our tests on 61 crystals, our DFT code and VASP agreed within 0.05 eV on a centre and 1 point on a share nine times in ten, but another choice of orbitals often changes a share by 10 to 60% of itself, and typically moves a centre by 0.1 eV, or by 0.3 for an early metal's d and 0.7 for a metal's p."}, "notes": ["Our DFT code projects the states on free atoms' orbitals, made orthogonal by Löwdin's method, and our own script averages over energy, so counts and shares are approximate.", "A shell's centre is the mean energy of the middle 80% of its filled states, over all its element's atoms, and its marks are the means around their 10% and 90% points. Its count includes its share of the bonds, so a formally empty shell has one too.", "Energies are from the valence-band top, and states are counted down to −12 eV. A shell may have gaps between its marks, so its centre is a mean and needn't be a level. Weight in a distant band can pull a mark far out, and the centre too.", "The shares of the highest filled and the lowest empty state are means over any states that are degenerate with them. Those within 0.3 eV can differ, since a flatter band nearby can outweigh that state.", "The remaining notes are on the crystal's structure and ground state.", "The gap in r²SCAN is typically 20 to 30% too narrow, by our tests."], "caution": "Some of these results are doubtful; see the notes after them.", "values": {"filled_shells": {"H 1s": {"electrons_per_atom": 1.7, "centre_eV": -1.97, "lower_mark_eV": -4.6, "upper_mark_eV": -0.5}}, "shares_within_0.3_eV_of_the_valence_band_top_percent": {"H 1s": 96, "the rest": 4}, "shares_within_0.3_eV_of_the_conduction_band_bottom_percent": {"H 1s": 4, "the rest": 96}, "shares_of_the_highest_filled_state_percent": {"H 1s": 98, "the rest": 2}, "shares_of_the_lowest_empty_state_percent": {"H 1s": 2, "the rest": 98}}, "structure": {"cell": {"a": 4.474, "b": 5.402, "c": 4.903}, "sites": [["Mg", "4c", 0, 0.1658, 0.25], ["H", "8d", 0.2281, 0.1099, 0.5804]], "relaxed_in": "r²SCAN", "starting_structure": "a calculated one from the Materials Project"}, "ground_state": {"method": "r²SCAN", "program": "our DFT code", "energy_above_hull_meV_per_atom": 0, "magnetic_order": "none"}, "notes_on_the_results": {"notes": ["The rest of the states lies in shells that aren't named, such as most elements' outer s, or in no orbital, as between the atoms. At the conduction-band bottom it is so large that the named shells are a poor description. Most metals' empty p shells aren't projected on, so their neighbours' counts and shares take in part of that weight."]}, "run_times": {"this_property": ["Our DFT code, r²SCAN single point with density of states (12 atoms, 150 k-points, 1,560-point k-mesh for the density of states): 8 s on 16 vCPUs (AMD EPYC)."]}}